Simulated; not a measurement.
{"formula": "CaY2VO6", "space_group": "P1", "property": "effective masses", "method": {"name": "r²SCAN+U without spin–orbit coupling or phonons, as the bare bands' conductivity masses, averaged over each edge's carriers at 300 K", "program": "The DFT code and BoltzTraP2 26.3.1"}, "notes": ["A carrier's mass is the harmonic mean over directions.", "The distance to the next band is the least at one k-point, among the states within 0.1 eV of the edge.", "A density-of-states mass is that of one band with both spins which would hold as many carriers.", "The moments are held in their order, which a real crystal may have lost at 300 K. Another order, even of nearly the same energy, can halve or double a heavy mass.", "Values are capped at 50 mₑ. A heavier mass is only rough, and the interpolation's noise can make it far too light.", "These masses can depend strongly on the U, and with the same U two codes differed by a quarter in one of our tests. Real carriers in such a crystal may hop as small polarons, which are left out.", "Coordinates of k are in the reciprocal axes of the conventional cell.", "The remaining notes are on the crystal's structure and ground state.", "r²SCAN+U can choose the wrong magnetic order, or give one to a crystal that really has none.", "A U can give moments to a compound with one d electron that really has none, as it does the metal SrVO₃, and VO₂, whose ions really pair."], "caution": "Some of these results are doubtful; see the notes after them.", "structure": {"cell": {"a": 5.537, "b": 5.591, "c": 5.771, "alpha": 91.2, "beta": 117.74, "gamma": 119.62}, "sites": [["Ca", "1a", 0, 0, 0], ["Y", "1a", 0.5514, 0.273, 0.8287], ["Y", "1a", 0.5636, 0.7853, 0.3396], ["V", "1a", 0.976, 0.4855, 0.4646], ["O", "1a", 0.0673, 0.3938, 0.1976], ["O", "1a", 0.0703, 0.2265, 0.6615], ["O", "1a", 0.442, 0.8372, 0.6651], ["O", "1a", 0.5185, 0.1246, 0.1876], ["O", "1a", 0.8072, 0.675, 0.192], ["O", "1a", 0.8353, 0.5899, 0.6559]], "relaxed_in": "r²SCAN+U (U = 1 eV on V)", "starting_structure": "a calculated one from the Alexandria database"}, "values": {"electron_mass_mₑ": 16, "electron_masses_by_direction_mₑ": {"at 20° from the normal to the ab plane": 8.2, "at 10° from [110]": 24, "at 21° from [1−10]": 39}, "electron_density_of_states_mass_mₑ": 16, "effective_density_of_conduction_states_at_300_K_per_cm3": 1.5e+21, "conduction_bottom_at": "near k = (0.23, 0.35, −0.51)", "distance_to_the_next_conduction_band_of_its_spin_eV": 0.01, "distance_to_the_conduction_bottom_of_the_other_spin_eV": 0.71, "hole_mass_mₑ": 11, "hole_masses_by_direction_mₑ": {"at 22° from [101]": 5.0, "at 8° from b": 17, "at 17° from [10−1]": "over 50"}, "hole_density_of_states_mass_mₑ": 9.9, "effective_density_of_valence_states_at_300_K_per_cm3": 7.8e+20, "valence_top_at": "zone-boundary point k = (0.5, −0.5, 0)", "distance_to_the_next_valence_band_of_its_spin_eV": 1.43, "distance_to_the_valence_top_of_the_other_spin_eV": 1.48}, "ground_state": {"method": "r²SCAN+U", "program": "dft", "energy_above_hull_meV_per_atom": 104, "magnetic_order": "ferromagnetic", "kind_of_order_is_decided_in_this_method": false}, "notes_on_the_results": {"notes": ["The conduction band comes within 0.02 eV of its bottom at the zone-boundary point k = (0.5, −0.5, 0) too.", "Holes, whose edge lies at the zone-boundary point k = (0.5, −0.5, 0): 5.01 mₑ at 22° from [101], 17.2 at 8° from b and 88 at 17° from [10−1], with a harmonic mean of 11.2. Their density-of-states mass, that of one band with both spins which would hold as many carriers as all their valleys do, is 9.92 mₑ. At the edge's own wavevector, the next band of its spin lies 1.54 eV lower. Among the states within 0.1 eV of the edge, that vertical distance falls to about 1.43 eV. The other spin's edge lies about 1.48 eV lower.", "The gap of these bands, 1.41 eV, is well under HSE06's, 3.07, but HSE06 can overstate the gaps of such compounds, so either may be the nearer.", "The remaining notes are on the crystal's structure and ground state.", "The magnetic order is undecided, since the lowest states are too close to rank with confidence.", "The gap depends on the order: in r²SCAN+U and on the same k-points, another state, with opposed spins and no net moment, has a gap that is 0.09 eV wider."], "on_the_method": {"known_error": "We have no test on magnets or on bands as narrow as its electrons' and holes', whose masses depend strongly on the functional and the U, and whose real carriers often hop as small polarons."}}, "run_times": {"this_property": ["r²SCAN+U single point with band energies, 6 runs (10 atoms, 392 k-points, spin-polarised): from 24 s (bands at 14 k-points) to 41 s (bands at 226 k-points) on 16 vCPUs (AMD EPYC), summing to 3.5 min.", "BoltzTraP2, band interpolation and Boltzmann transport (10 atoms, 3 bands, 509 irreducible k-points): 13 s on 4 vCPUs (Intel Xeon).", "Together these used 58 vCPU-minutes."]}}